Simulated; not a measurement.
{"formula": "Ta4NiGa", "space_group": "P4/mcc", "property": "optical response and colour of a metal", "method": {"name": "r²SCAN", "program": "dft", "known_error": "In our tests on 21 metals, its reflectance near 633 nm missed the measured one by 4 percentage points in the median, but by 19 to 28 in copper, TiN and AuAl₂, and in an earlier test by 38 in VN."}, "notes": ["The spectrum is that of independent particles, without local fields or spin–orbit coupling. The free electrons' damping isn't calculated, but taken as 0.1 eV. The transitions between bands are smeared by 0.1 eV, and their lifetimes, which would smooth peaks and dips, are left out.", "A reflectance is a flat surface's at normal incidence, and the colour is that of its mirror reflection in daylight. They and ε are means over polarisations. The film is free-standing and has that mean ε, and the sunlight is AM1.5G. The sphere is far smaller than the wavelength, and a value for a range is a mean over photon energy.", "The lowest plasmon is taken as the first energy at which ε₁ rises through zero with an ε₂ under 2, or under 5 if that zero is sharp. The strongest peak of energy loss can lie far higher. Over 8 eV ε₁ often grazes zero, so the plasmon can be many eV wide, and another zero could have counted. Its energy hasn't been tested against measurement."], "structure": {"cell": {"a": 6.265, "c": 4.939}, "sites": [["Ta", "8m", 0.1467, 0.3337, 0], ["Ni", "2a", 0, 0, 0.25], ["Ga", "2c", 0.5, 0.5, 0.25]], "relaxed_in": "r²SCAN", "starting_structure": "a calculated one from the Alexandria database"}, "values": {"unscreened_plasma_energy_of_free_electrons_eV": 2.44, "least_unscreened_plasma_energy_over_polarisations_eV": 2.12, "polarisation_of_plasmon_and_onset": "along c", "lowest_plasmon_eV": 19.36, "interband_onset_eV": null, "reflectance_percent": {"450 nm": 51, "550 nm": 55, "633 nm": 57, "650 nm": 56}, "permittivity_at_633_nm": {"ε1": 6.5, "ε2": 29}, "interband_ε2": {"0.5 eV": 60, "0.75 eV": 45, "1 eV": 41, "1.25 eV": 32, "1.5 eV": 30, "2 eV": 29, "3 eV": 17, "5 eV": 11}, "colour_CIELAB": {"L*": 79, "a*": 0, "b*": 4, "C*": 4}, "sunlight_absorbed_by_an_opaque_piece_percent": 43, "daylight_through_a_10_nm_film_percent": 18, "width_of_hyperbolic_range_eV": 0.0, "absorption_of_a_small_sphere_in_water_um2_per_um3": {"400 to 700 nm": 12, "700 to 1350 nm": 4.0}, "mean_interband_ε2_from_800_to_2500_nm": 40}, "ground_state": {"method": "r²SCAN", "program": "dft", "energy_above_hull_meV_per_atom": 0, "magnetic_order": "none"}, "notes_on_the_results": {"notes": ["The free electrons' plasma energy is 2.44 eV (2.1 across c and 3.0 along c). The plasmon is given for light polarised along c, where the crystal conducts best. That polarisation's ε₁ first rises through zero at 0.58 eV, but with an ε₂ of 65 that is too damped to count as a plasmon. The lowest zero that is sharp, or has little loss, is the plasmon at 19.36 eV.", "For light polarised along c, the ε₂ of the transitions between bands is already over 1 at 0.3 eV, the lowest energy that is looked at, so no onset is given. A clear window, in which it stays under 1 just above the plasmon, is looked for only where the plasmon lies under 5 eV.", "The absorption of a small sphere of it in water has no strong, clear peak between 0.5 and 5 eV, but rises to 46 μm² per μm³ by 5 eV. The sphere's plasmon needs ε₁ near −3.5 and a small ε₂.", "From 1.43 eV to 2.13 eV, ε₁ is negative for one polarisation and positive for another, and that is the widest of several such stretches. But to count as hyperbolic it has to be larger in size than ε₂ in both, and no such range is 0.05 eV wide. Within that stretch it comes nearest at 1.56 eV, where ε is 11 + 27i across c and −3.4 + 31i along c."]}, "run_times": {"this_property": ["r²SCAN single point with independent-particle optics (12 atoms, 300 k-points, 150-point k-mesh for the optics, 195 bands, k·p interpolation between the k-points): 1.9 min on 4 vCPUs (AMD EPYC)."]}}